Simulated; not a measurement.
{"formula": "MgHgO2", "space_group": "C2/c", "property": "effective masses", "method": {"name": "r²SCAN without spin–orbit coupling or phonons, as the bare bands' conductivity masses, averaged over each edge's carriers at 300 K", "program": "The DFT code and BoltzTraP2 26.3.1", "known_error": "In our tests against HSE06 with spin–orbit coupling, r²SCAN's mean masses were 8% off for the electrons of 12 semiconductors and 13% off for the holes of nine, which were mostly too light."}, "notes": ["A carrier's mass is the harmonic mean over directions.", "The distance to the next band is the least at one k-point, among the states within 0.1 eV of the edge.", "Spin–orbit coupling on its heavy atoms can change the masses markedly.", "Coordinates of k are in the reciprocal axes of the conventional cell.", "The remaining notes are on the crystal's structure and ground state.", "The gap in r²SCAN is typically 20 to 30% too narrow, by our tests."], "caution": "Some of these results are doubtful; see the notes after them.", "structure": {"cell": {"a": 12.471, "b": 3.141, "c": 5.713, "beta": 111.36}, "sites": [["Mg", "4c", 0.25, 0.25, 0], ["Hg", "4a", 0, 0, 0], ["O", "8f", 0.1598, 0.2361, 0.5985]], "relaxed_in": "r²SCAN", "starting_structure": "a calculated one from the Alexandria database"}, "values": {"electron_mass_mₑ": 0.51, "electron_masses_by_direction_mₑ": {"at 5° from the normal to the bc plane": 0.29, "along b": 0.83, "at 5° from c": 0.88}, "electron_density_of_states_mass_mₑ": 0.58, "effective_density_of_conduction_states_at_300_K_per_cm3": 1.1e+19, "conduction_bottom_at": "Γ", "distance_to_the_next_conduction_band_eV": 0.43, "hole_mass_mₑ": 1.3, "hole_masses_by_direction_mₑ": {"along b": 1.0, "normal to the ab plane": 1.1, "along a": 1.9}, "hole_density_of_states_mass_mₑ": 2.3, "effective_density_of_valence_states_at_300_K_per_cm3": 8.6e+19, "valence_top_at": "zone-boundary point k = (1, 0, 0)", "distance_to_the_next_valence_band_eV": 0.03}, "ground_state": {"method": "r²SCAN", "program": "dft", "energy_above_hull_meV_per_atom": 48, "magnetic_order": "none"}, "notes_on_the_results": {"notes": ["HSE06 puts the valence top at zone-boundary point k = (0.5, 0.5, 0), so the holes' masses may differ from these.", "The remaining notes are on the crystal's structure and ground state.", "The crystal lies 48 meV per atom above another structure of this formula, one built by analogy with a form of CaHgO₂, in space group R-3m."]}, "run_times": {"this_property": ["r²SCAN single point with band energies, 2 runs (8 atoms, 80 k-points): 9 s (bands at 152 k-points) and 16 s (bands at 262 k-points) on 4 vCPUs (AMD EPYC).", "r²SCAN single point with band energies, 3 runs (8 atoms, 80 k-points): from 7 s (bands at 320 k-points) to 9 s (bands at 296 k-points) on 16 vCPUs (AMD EPYC), summing to 24 s.", "BoltzTraP2, band interpolation and Boltzmann transport (8 atoms, 5 bands, 670 irreducible k-points): 11 s on 4 vCPUs (AMD EPYC).", "Together these used 8.8 vCPU-minutes."]}}